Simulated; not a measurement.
{"formula": "C14H10ClN3O4", "space_group": "P-1", "property": "effective masses", "method": {"name": "r²SCAN+rVV10 without spin–orbit coupling or phonons, as the bare bands' conductivity masses, averaged over each edge's carriers at 300 K", "program": "The DFT code and BoltzTraP2 26.3.1"}, "notes": ["A carrier's mass is the harmonic mean over directions.", "The distance to the next band is the least at one k-point, among the states within 0.1 eV of the edge.", "A density-of-states mass gives the effective density of states at 300 K, and can lie under the conductivity mass where a band isn't parabolic.", "Values are capped at 50 mₑ. A heavier mass is only rough, and the interpolation's noise can make it far too light.", "Coordinates of k are in the reciprocal axes of the conventional cell."], "caution": "The crystal's structure or ground state is in some doubt; see the notes after the results.", "values": {"electron_mass_mₑ": 26, "electron_masses_by_direction_mₑ": {"at 21° from [1−10]": 12, "at 19° from [111]": "over 50", "at 6° from [01−1]": "over 50"}, "electron_density_of_states_mass_mₑ": 13, "effective_density_of_conduction_states_at_300_K_per_cm3": 1.2e+21, "conduction_bottom_at": "zone-boundary point k = (0.5, 0, 0)", "distance_to_the_next_conduction_band_eV": 0.1, "hole_mass_mₑ": 6.5, "hole_masses_by_direction_mₑ": {"along b": 2.2, "at 22° from [10−1]": "over 50", "at 12° from [101]": "over 50"}, "hole_density_of_states_mass_mₑ": 9.0, "effective_density_of_valence_states_at_300_K_per_cm3": 6.8e+20, "valence_top_at": "zone-boundary point k = (0.5, 0, 0)", "distance_to_the_next_valence_band_eV": 0.24}, "structure": {"cell": {"a": 7.058, "b": 8.017, "c": 11.879, "alpha": 90, "beta": 105.76, "gamma": 102.38}, "sites": [["C", "2i", 0.0074, 0.2516, 0.0061], ["C", "2i", 0.0034, 0.3558, 0.1956], ["C", "2i", 0.0973, 0.2812, 0.1267], ["C", "2i", 0.1455, 0.8458, 0.5661], ["C", "2i", 0.1788, 0.5992, 0.8552], ["C", "2i", 0.1747, 0.6998, 0.044], ["C", "2i", 0.1948, 0.0227, 0.7462], ["C", "2i", 0.214, 0.7591, 0.4901], ["C", "2i", 0.2562, 0.1134, 0.9556], ["C", "2i", 0.2677, 0.6258, 0.9753], ["C", "2i", 0.2808, 0.9369, 0.6667], ["C", "2i", 0.4198, 0.7664, 0.5164], ["C", "2i", 0.4417, 0.1416, 0.3858], ["C", "2i", 0.4874, 0.9446, 0.6894], ["H", "2i", -0.014, 0.8418, 0.5482], ["H", "2i", 0.0146, 0.1661, 0.8414], ["H", "2i", 0.0745, 0.3807, 0.2888], ["H", "2i", 0.1105, 0.6878, 0.4123], ["H", "2i", 0.2411, 0.2499, 0.166], ["H", "2i", 0.2417, 0.7162, 0.1381], ["H", "2i", 0.2817, 0.1335, 0.3702], ["H", "2i", 0.4076, 0.5876, 0.0157], ["H", "2i", 0.4287, 0.9923, 0.8892], ["H", "2i", 0.4052, -0.018, 0.2349], ["O", "2i", 0.032, 0.064, 0.7092], ["O", "2i", 0.3343, 0.349, 0.5275], ["O", "2i", 0.3651, 0.1093, 0.0554], ["O", "2i", 0.3863, 0.6371, 0.3364], ["N", "2i", 0.0894, 0.1784, 0.9287], ["N", "2i", 0.3064, 0.0476, 0.8612], ["N", "2i", 0.4955, 0.6784, 0.4362], ["Cl", "2i", 0.2957, 0.5067, 0.7684]], "relaxed_in": "r²SCAN+rVV10", "starting_structure": "a measured one from the Crystallography Open Database"}, "ground_state": {"method": "r²SCAN+rVV10", "program": "dft", "energy_above_hull_meV_per_atom": 328, "magnetic_order": "none"}, "notes_on_the_results": {"notes": ["Electrons, whose edge lies at the zone-boundary point k = (0.5, 0, 0): 11.5 mₑ at 21° from [1−10], 61 at 19° from [111] and 100 at 6° from [01−1], with a harmonic mean of 26.4. Their density-of-states mass, with all bands and valleys, is 13.2 mₑ. At the edge's own wavevector, the next band lies 0.23 eV higher. Among the states within 0.1 eV of the edge, that vertical distance falls to about 0.10 eV.", "Holes, whose edge lies at the zone-boundary point k = (0.5, 0, 0): 2.24 mₑ along b, 93 at 22° from [10−1] and 470 at 12° from [101], with a harmonic mean of 6.52. Their density-of-states mass, with all bands and valleys, is 9.05 mₑ. At the edge's own wavevector, the next band lies 0.41 eV lower. Among the states within 0.1 eV of the edge, that vertical distance falls to about 0.24 eV.", "The remaining notes are on the crystal's structure and ground state.", "Its volume ends 7% smaller than in the measured structure from which it began. The calculation leaves out thermal and zero-point expansion.", "In our tests on crystals of molecules, so narrow a gap in r²SCAN+rVV10 was typically 25 to 40% narrower than HSE06's, which may itself be too narrow."], "on_the_method": {"known_error": "We have no test on crystals of molecules or on bands as narrow as its electrons' and holes', whose masses depend strongly on the functional, and whose real carriers often hop as small polarons."}}, "run_times": {"this_property": ["r²SCAN+rVV10 single point with band energies, 5 runs (64 atoms, 18 k-points): from 24 s (bands at 1 k-point) to 2.6 min (bands at 320 k-points) on 16 vCPUs (Intel Xeon), summing to 6.3 min.", "BoltzTraP2, band interpolation and Boltzmann transport (64 atoms, 4 bands, 310 irreducible k-points): 3 s on 4 vCPUs (AMD EPYC).", "Together these used 1.7 vCPU-hours."]}}